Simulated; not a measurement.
{"formula": "Ca3SnCl8", "space_group": "R-3m", "property": "refractive index and optical absorption", "method": {"name": "r²SCAN+rVV10 by independent particles, moved to HSE06's gap, without excitons, local fields, phonons or spin–orbit coupling", "program": "dft", "known_error": "In our tests on 54 crystals with direct gaps over 1.2 eV, it missed the refractive index measured below the gap by 3% on average, while Abbe numbers were about a quarter too high, and absorption near the edge was often only half the measured."}, "notes": ["Local fields would lower the index and the absorption most for light polarised perpendicular to its layers. In our tests on four layered semiconductors, that index less the one within the layers was 0.2 to 0.6 too high, so a large birefringence may be half the real one, and a small one many times too small or of the wrong sign.", "The onsets rest on HSE06's gap, which is too narrow in such halides, and leave out excitons, which lower a real edge and so take back part of that error. In our tests on five, that gap lay from 1.5 eV under the measured edge of absorption to 0.3 above it.", "Coordinates of k are in the reciprocal axes of the conventional cell.", "The remaining notes are on the crystal's structure and ground state.", "The gap of a halide in r²SCAN+rVV10 is typically 25 to 35% too narrow, by our tests."], "caution": "Some of these results are doubtful; see the notes after them.", "structure": {"cell": {"a": 8.319, "c": 16.659}, "sites": [["Ca", "9d", 0.5, 0, 0.5], ["Sn", "3b", 0, 0, 0.5], ["Cl", "6c", 0, 0, 0.2492], ["Cl", "18h", 0.1615, 0.8385, 0.0835]], "relaxed_in": "r²SCAN+rVV10", "starting_structure": "a calculated one from the Alexandria database"}, "values": {"refractive_index_at_long_wavelengths": 1.81, "electronic_permittivity": 3.28, "refractive_index_at_589_nm": 1.86, "refractive_index_at_589_nm_by_polarisation": {"across c": 1.88, "along c": 1.8}, "birefringence_at_long_wavelengths": 0.072, "birefringence_at_589_nm": 0.077, "abbe_number": 26, "onset_of_direct_absorption_at_1_per_μm_eV": 4.69, "onset_above_band_gap_eV": 0.3, "onset_of_direct_absorption_at_10_per_μm_eV": 4.7, "direct_absorption_at_589_nm_per_μm": 0, "efficiency_of_an_ideal_solar_cell_0.5_μm_thick_by_direct_absorption_percent": 0.0}, "ground_state": {"method": "r²SCAN+rVV10", "program": "dft", "energy_above_hull_meV_per_atom": 41, "magnetic_order": "none"}, "notes_on_the_results": {"notes": ["Every transition is moved up by 0.63 eV, which makes the least direct gap 4.69 eV, as in HSE06. The band gap in HSE06 is 4.39 eV, and without phonons nothing is absorbed between the two.", "The transition across r²SCAN+rVV10's least direct gap, at the zone-boundary point k = (0, 0, 1.5), is allowed: its Kane energy 2|p|²/m is 1.22 eV, as a mean over polarisations (0.00 across c and 3.7 along c).", "The polarisations' onsets lie close together: their spread, from where one reaches 1 per μm to where all do, is 0.02 eV.", "Up to 12 eV, the mean ε₂, smoothed by 0.1 eV, has 6 peaks, of which the lowest in energy and the most prominent are 2.2 at 4.8 eV, 3.0 at 5.6 eV, 3.9 at 8.0 eV and 4.1 at 9.7 eV.", "Spin–orbit coupling, which is left out, narrows the least direct gap by 0.05 eV, and may move the onsets by as much."]}, "run_times": {"this_property": ["HSE06 single point with band energies (12 atoms, 3×3×3 k-mesh, bands at 4 k-points): 27 s on 16 vCPUs (Intel Xeon).", "r²SCAN+rVV10 single point with independent-particle optics (12 atoms, 4×4×4 k-mesh, 125 bands, k·p interpolation between the k-points): 55 s on 4 vCPUs (Intel Xeon).", "r²SCAN+rVV10 single point with independent-particle optics (12 atoms, 4×4×4 k-mesh, 1 k-point for the optics, 45 empty bands): 29 s on 4 vCPUs (Intel Xeon).", "Together these used 13 vCPU-minutes."]}}